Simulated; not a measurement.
{"formula": "Sr3Cu2Si2", "space_group": "C2/m", "property": "orbital make-up of the electronic states", "method": {"name": "r²SCAN, with Löwdin's projections of the states", "program": "our DFT code", "known_error": "In our tests on 61 crystals, our DFT code and VASP agreed within 0.05 eV on a centre and 1 point on a share nine times in ten, but another choice of orbitals often changes a share by 10 to 60% of itself, and typically moves a centre by 0.1 eV, or by 0.3 for an early metal's d and 0.7 for a metal's p."}, "notes": ["Our DFT code projects the states on free atoms' orbitals, made orthogonal by Löwdin's method, and our own script averages over energy, so counts and shares are approximate.", "A shell's centre is the mean energy of the middle 80% of its filled states, over all its element's atoms, and its marks are the means around their 10% and 90% points. Its count includes its share of the bonds, so a formally empty shell has one too.", "Energies are from the Fermi level, and states are counted down to −12 eV, or −17 for Si 3p. A shell may have gaps between its marks, so its centre is a mean and needn't be a level. Weight in a distant band can pull a mark far out, and the centre too.", "Densities of states are of both spins, and are converged to about 5%, except beside narrow peaks and in dips. Those at the Fermi level are averaged over about 0.1 eV, so beside a steep edge they take in its tail.", "The rest of the states lies in shells that aren't named, such as most elements' outer s, or in no orbital, as between the atoms. Most metals' empty p shells aren't projected on, so their neighbours' counts and shares take in part of that weight.", "The empty d shell of Sr is projected on for the shares, and not for the counts.", "The d shell of Sr is wide enough to take in part of the neighbours' states, so its weight at the Fermi level can be too high."], "values": {"filled_shells": {"Cu 3d": {"electrons_per_atom": 9.8, "centre_eV": -2.9, "lower_mark_eV": -3.3, "upper_mark_eV": -2.3}, "Si 3p": {"electrons_per_atom": 3.7, "centre_eV": -1.96, "lower_mark_eV": -4.5, "upper_mark_eV": -0.4}}, "states_at_the_fermi_level_per_eV_per_atom": 0.54, "mean_states_per_eV_per_atom_in_ranges_from_the_fermi_level": {"−1.5 to 0 eV": 0.53, "−0.3 to 0 eV": 0.55, "0 to 0.3 eV": 0.43, "0 to 1.5 eV": 0.51}, "shares_at_the_fermi_level_percent": {"Sr 4d": 39, "Si 3p": 36, "Cu 3d": 4, "the rest": 20}, "states_at_the_fermi_level_per_eV_per_atom_of_its_element": {"Sr 4d": 0.49, "Cu 3d": 0.082, "Si 3p": 0.68}}, "structure": {"cell": {"a": 11.25, "b": 4.596, "c": 7.524, "beta": 112.31}, "sites": [["Sr", "2a", 0, 0, 0], ["Sr", "4i", 0.1827, 0, 0.6424], ["Cu", "4i", 0.3135, 0, 0.0804], ["Si", "4i", 0.4835, 0, 0.6506]], "relaxed_in": "r²SCAN", "starting_structure": "a calculated one from the Alexandria database"}, "ground_state": {"method": "r²SCAN", "program": "our DFT code", "energy_above_hull_meV_per_atom": 105, "magnetic_order": "none"}, "notes_on_the_results": {"notes": ["Within 1.5 eV of the Fermi level the density of states, per eV and atom and averaged over about 0.1 eV, is highest (0.72) at +1.00 eV. Within 1.5 eV of the Fermi level it is lowest (0.36) at +0.30 eV."]}, "run_times": {"this_property": ["Our DFT code, r²SCAN single point with density of states, 2 runs (7 atoms, 405 k-points, 2,560-point k-mesh for the density of states): 45 to 51 s each on 16 vCPUs (Intel Xeon).", "Of these, the runs added for the analysis of the shells (methods run: r²SCAN) used 12 vCPU-minutes.", "Of these, the runs added for the analysis of the Fermi level (methods run: r²SCAN) used 14 vCPU-minutes.", "A calculation may also rest on runs that weren't added for it."]}}